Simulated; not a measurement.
{"formula": "Tl6MgCl8", "space_group": "Fm-3m", "property": "band gap", "method": {"name": "HSE06, without phonons or spin–orbit coupling, but for the values that name the coupling", "program": "dft", "known_error": "In our tests on ten halides of Tl or Pb, HSE06 without spin–orbit coupling missed the measured gap by 0.3 eV on average, either way."}, "notes": ["The change that spin–orbit coupling makes to the gap is from HSE06 made self-consistent with it.", "In our tests on five halides of Tl or Pb, HSE06's gap with the coupling was 0.4 to 1.0 eV narrower than the measured one."], "caution": "The crystal's structure or ground state is in some doubt; see the notes after the results.", "values": {"band_gap_eV": 3.35, "gap_type": "direct", "valence_top_at": "Γ", "conduction_bottom_at": "Γ", "least_direct_gap_eV": 3.35, "band_gap_with_spin_orbit_eV": 3.14, "least_direct_gap_with_spin_orbit_eV": 3.14}, "structure": {"cell": {"a": 12.543}, "sites": [["Tl", "24d", 0, 0.25, 0.25], ["Mg", "4a", 0, 0, 0], ["Cl", "8c", 0.25, 0.25, 0.25], ["Cl", "24e", 0.203, 0, 0]], "relaxed_in": "r²SCAN+rVV10", "starting_structure": "a calculated one, made by putting other elements into a structure from the Materials Project or the Crystallography Open Database and relaxing it with the learned potential PET-OMat"}, "ground_state": {"method": "r²SCAN+rVV10", "program": "dft", "energy_above_hull_meV_per_atom": 58, "band_gap_eV": 2.85, "band_gap_with_spin_orbit_eV": 2.63, "magnetic_order": "none"}, "notes_on_the_results": {"notes": ["The remaining notes are on the crystal's structure and ground state.", "Another structure of this formula, one from Alexandria in space group R-3, lies 30 meV per atom below the crystal."]}, "run_times": {"this_property": ["HSE06 single point with band energies (15 atoms, 3×3×3 k-mesh, bands at 1 k-point): 9 s on 16 vCPUs (AMD EPYC).", "HSE06 single point (15 atoms, 2×2×2 k-mesh): 12 s on 16 vCPUs (Intel Xeon).", "HSE06+SOC single point (15 atoms, 2×2×2 k-mesh): 21 s on 16 vCPUs (AMD EPYC).", "Together these used 11 vCPU-minutes."]}}